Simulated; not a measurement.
{"property": "core-level binding energies and their shifts (XPS)", "surface": "amorphous Si₃N₄ with 4.3 NH₂ and 4.3 NH per nm²", "species": "Hf(NMe2)4 (tetrakis(dimethylamido)hafnium), adsorbed whole. Its Hf is bonded to 1 N of the surface; 1 of its N is bonded to 1 Si of the surface. Within the slab 2 Si–N bonds opened and 1 Si–N bond formed.", "structure_from": "r²SCAN+rVV10 in our DFT code relaxed it, after a search with a learned potential. It's the lowest structure found in which the adsorbate stays whole, and its reactions, which may lead lower, weren't searched for. In that functional it lies at -1.71 eV from the clean slab and the free adsorbate.", "series": ["Core levels after adsorption of compounds of Hf on amorphous Si₃N₄ with 4.3 NH₂ and 4.3 NH per nm², changing the ligands", "Core levels after adsorption of the compounds M(NMe2)4 on amorphous Si₃N₄ with 4.3 NH₂ and 4.3 NH per nm², changing the central atom M", "Core levels after adsorption of Hf(NMe2)4 on NHx-ended silicon nitride, changing its form and face"], "slab": "The slab was cut from a glass that learned NEP potentials quenched from the melt, and that r²SCAN+rVV10 relaxed to zero stress. Its lower part is held, and the cut bonds there are capped with H. The learned PET-MAD-S 1.6 annealed both the glass and the slab's top, and r²SCAN+rVV10 then chose among several forms. Here its cell has 31 Si, 50 N, 52 H, Hf and 8 C in all, on 1.16 nm², which makes 0.86 of the added species per nm². This is one patch of 1.2 nm² of one glass, whose sites differ from each other and from other patches'. Its top has tetrahedra that share an edge, which may be unusually reactive. The clean face is metastable, as a rearranged form of a slab of 105 atoms lies about 2.9 eV lower in r²SCAN+rVV10.", "definition": "A binding energy is the energy that takes one electron out of that atom's core shell, with the other electrons relaxed and the nuclei held, as in the main line of an X-ray photoelectron spectrum (XPS). It counts from the clean face's vacuum level, with the substrate's own lines held where they are on the clean face, as spectra are aligned in practice. A measured spectrum counts from the sample's Fermi level, and so lies several eV lower, so it's the distances between the lines here, the substrate's included, that compare with one. A shift is this line less the other, so that a positive one is a higher binding energy. Its initial-state part is the change in the depth of the shell's Kohn–Sham level without a hole, and its final-state part is the rest, which is negative where the hole is better screened. Satellites, multiplets and vibrations are left out.", "method": "Plane-wave PAW DFT in VASP 6.6.1, in r²SCAN, HSE06 and PBEsol, all on that one structure, with a cutoff of 450 eV, real-space projectors, Gaussian smearing of 0.05 eV, the Γ point, and the Coulomb kernel cut off across the vacuum. The PAW files are Si_GW, N_GW, H, Hf_sv_GW and C. Each energy is the difference of two self-consistent total energies, with and without the hole (ΔSCF). The hole is spherical and has no spin, and the rest of the core is frozen. The runs have no spin. The electron leaves the slab. Our own classical correction turns the thin slab, with a hole in every cell, into a thick solid with one hole. It treats the hole as a charge in a layered dielectric (after Komsa and Pasquarello, Phys. Rev. Lett. 110, 095505, 2013), whose permittivity is the slab's own answer to a field in r²SCAN. With a hole the bands' fillings are held, with few or no empty bands, so VASP's warnings of too few bands and of their order are expected. The energy is minimised until a step gains under 3 meV, or for at most 16 steps (twice, if those still gain over 30), in PBEsol from the ground state's orbitals, and then in each other functional from the last one's. That aims at the state which grows out of the ground state, though where the hole pulls an empty level down, electrons can drift into it. Charges are Bader's, from critic2, and count the hole's own. They're only a rough guide to a shift, since a hole makes its atom's basin swell, and the border between two atoms of one element moves easily. So a species' gain of Bader electrons overstates what the hole draws from the slab, most of all where its atom is bonded to the surface. A bond here is a distance within about 0.4 Å of the sum of two covalent radii.", "scale": "The calculation gives only differences, so each functional is made to match one measured line of each element, which no shift depends on: Hf 4f7/2 at 14.2 eV from the Fermi level in hafnium (as given by the X-Ray Data Booklet), with HSE06 made to match r²SCAN on HfCl4 gas instead; N 1s at 405.52 eV in NH3 gas (as given by Jana and Herbert, 2023); C 1s at 290.84 eV in CH4 gas (as given by Wang and Chong, 2025); Si 2p3/2 at 107.1 eV in SiH4 gas (our estimate from the 107.3 eV that Ozaki et al., 2016 give for Si 2p, which we take for the doublet's centre). ", "known_errors": "Our lab check was on OH, water and small molecules on oxides, half of them on TiO₂. r²SCAN missed 14 measured shifts between two lines of one element in one sample by 0.30 eV on average, or 11% of their mean size (HSE06 by 0.31 eV and PBEsol by 0.29 eV), and by 1.1 at most, and had the right sign in 14 of the 14 of 0.2 eV or more. It missed 4 distances between lines of unlike elements by 0.34 eV on average, or 0.16% (HSE06 by 0.26 eV and PBEsol by 0.53 eV), and by 0.5 at most. That met our own marks. It had no case like this one, with such a species on this sort of substrate, so these values' errors may be larger. A transition metal's own line in a compound is less sure: r²SCAN missed 6 measured shifts of Ti, Cr, Fe and Co between gases by 0.45 eV on average, or 18% (HSE06 by 0.30 eV). The scale of Hf is set in a metallic crystal, and carries over to other materials less well. On such scales r²SCAN's binding energies of gases were off from measurements by -0.1 to +0.1 eV for Sn, -1.2 to -0.3 eV for Ti, -1.1 to -0.3 eV for Cr, +0.3 to +0.4 eV for Fe and +0.2 to +0.9 eV for Co (at most 0.3%), and no other element was tested. A distance between such a line and another element's has that error too, and shifts between like compounds should be surer. On the molecules by which we chose the PAW files, r²SCAN's shifts differed on average from those of all-electron PySCF, whose whole core relaxes, by 0.04 eV for Hf (2%; 3 molecules; 0.25 eV in the final-state part alone), 0.04 eV for N (1%; 8 molecules; 0.02 eV in the final-state part alone), 0.05 eV for C (1%; 10 molecules; 0.03 eV in the final-state part alone) and 0.18 eV for Si (7%; 6 molecules; 0.11 eV in the final-state part alone). In tests on a few insulators and semiconductors, a line moved by 0.03 eV on average and 0.16 at most with the holes twice as far apart, at the same coverage (21 holes, in PBEsol); by 0.03 eV on average and 0.10 at most with a thicker slab (9 holes, in PBEsol); by 0.01 eV on average and 0.08 at most with a finer k-mesh (15 holes, in PBEsol); by 0.03 eV on average and 0.13 at most with a cutoff of 600 eV and exact projectors (9 holes, in r²SCAN). Between our thin slabs of one compound, the distance of the substrate's own lines from each other varies by up to about 0.4 eV (0.7 in SrTiO₃). No shift of a surface species from a free molecule was checked against measurements, and such a one also has the error of the face's vacuum level. The lines are for this coverage, and include the field of the species in the other cells. In three PBEsol tests outside metals, a quarter of the coverage moved a line by 0.14 to 0.37 eV, or 14 to 27% of the species' change to the vacuum level. A line also depends on its structure: bonds 0.02 Å shorter moved one molecule's Hf 4f by 0.22 eV.", "not_calculated": "The lines of 1 further sort of atom in or beside the species.", "substrate": {"about": "Its own lines are of a hole on one atom near the clean slab's middle, which is only 5 Å under its outermost atoms, moved by their initial-state shifts to the mean of that element's atoms there.", "binding_energy_eV": {"Si 2p3/2": {"r²SCAN": 105.23, "HSE06": 105.27, "PBEsol": 105.11}, "N 1s": {"r²SCAN": 401.02, "HSE06": 401.07, "PBEsol": 401.17}}, "standard_deviation_of_those_atoms'_levels_in_r²SCAN_eV": {"Si": 0.29, "N": 0.36}, "electronic_permittivity_in_the_slab's_middle_in_r²SCAN": 4.1, "change_of_the_vacuum_level_from_the_clean_face's_in_r²SCAN_eV": -0.14}, "lines": [{"line": "Hf 4f7/2", "atom": "Hf1", "which_is": "Hf in Hf(NMe2)4, bonded to 4 N, and to N of the surface", "atoms_like_it_with_itself": 1, "bond_lengths_ang": {"N": [2.02, 2.04, 2.06, 2.36], "surface N": [2.33]}, "height_over_the_clean_face's_outermost_heavy_atom_ang": 1.5, "binding_energy_eV": {"r²SCAN": 20.08, "HSE06": 20.07, "PBEsol": 19.73}, "shifts": [{"from": "free Hf(NMe2)4's Hf bonded to 4 N", "eV": {"r²SCAN": -0.11, "HSE06": -0.12, "PBEsol": -0.19}, "initial-state_part_in_r²SCAN_eV": 0.72, "final-state_part_in_r²SCAN_eV": -0.83}], "in_r²SCAN": {"bader_charge_without_and_with_the_hole_e": [2.36, 2.36], "species'_gain_of_bader_electrons_with_the_hole": 0.19, "correction_for_the_hole's_images_already_included_eV": 2.94}}, {"line": "N 1s", "atom": "N2", "which_is": "N in Hf(NMe2)4, bonded to 2 C and Hf, and to Si of the surface", "atoms_like_it_with_itself": 1, "bond_lengths_ang": {"C": [1.48, 1.48], "Hf": [2.36], "surface Si": [1.83]}, "height_over_the_clean_face's_outermost_heavy_atom_ang": 0.4, "binding_energy_eV": {"r²SCAN": 403.57, "HSE06": 403.67, "PBEsol": 403.64}, "shifts": [{"from": "the substrate's own line", "eV": {"r²SCAN": 2.55, "HSE06": 2.6, "PBEsol": 2.47}, "initial-state_part_in_r²SCAN_eV": 2.36, "final-state_part_in_r²SCAN_eV": 0.19}, {"from": "free Hf(NMe2)4's N bonded to 2 C and Hf", "eV": {"r²SCAN": 0.61, "HSE06": 0.67, "PBEsol": 0.51}, "initial-state_part_in_r²SCAN_eV": 1.54, "final-state_part_in_r²SCAN_eV": -0.93}], "in_r²SCAN": {"bader_charge_without_and_with_the_hole_e": [-1.52, -1.33], "species'_gain_of_bader_electrons_with_the_hole": 0.16, "correction_for_the_hole's_images_already_included_eV": 2.75}}, {"line": "C 1s", "atom": "C3", "which_is": "C in Hf(NMe2)4, bonded to 3 H and N", "atoms_like_it_with_itself": 1, "bond_lengths_ang": {"H": [1.09, 1.1, 1.1], "N": [1.46]}, "height_over_the_clean_face's_outermost_heavy_atom_ang": 0.8, "binding_energy_eV": {"r²SCAN": 289.25, "HSE06": 289.27, "PBEsol": 289.18}, "shifts": [{"from": "free Hf(NMe2)4's C bonded to 3 H and N (the mean of 8 such atoms, at 290.92 eV in r²SCAN, which lie from 290.85 to 290.98)", "eV": {"r²SCAN": -1.67, "HSE06": -1.67, "PBEsol": -1.71}, "initial-state_part_in_r²SCAN_eV": -0.58, "final-state_part_in_r²SCAN_eV": -1.09}], "in_r²SCAN": {"bader_charge_without_and_with_the_hole_e": [0.32, -0.77], "species'_gain_of_bader_electrons_with_the_hole": 0.1, "correction_for_the_hole's_images_already_included_eV": 2.83}}, {"line": "C 1s", "atom": "C4", "which_is": "C in Hf(NMe2)4, bonded to 3 H and N", "atoms_like_it_with_itself": 7, "bond_lengths_ang": {"H": [1.09, 1.09, 1.09], "N": [1.48]}, "height_over_the_clean_face's_outermost_heavy_atom_ang": 0.8, "binding_energy_eV": {"r²SCAN": 289.87, "HSE06": 289.91, "PBEsol": 289.75}, "shifts": [{"from": "free Hf(NMe2)4's C bonded to 3 H and N (the mean of 8 such atoms, at 290.92 eV in r²SCAN, which lie from 290.85 to 290.98)", "eV": {"r²SCAN": -1.05, "HSE06": -1.02, "PBEsol": -1.14}, "initial-state_part_in_r²SCAN_eV": 0.14, "final-state_part_in_r²SCAN_eV": -1.19}], "in_r²SCAN": {"bader_charge_without_and_with_the_hole_e": [0.26, -0.82], "species'_gain_of_bader_electrons_with_the_hole": 0.12, "range_of_the_like_atoms'_initial-state_shifts_from_this_one_eV": [-0.18, 0.16], "correction_for_the_hole's_images_already_included_eV": 2.77}}, {"line": "N 1s", "atom": "N5", "which_is": "N in Hf(NMe2)4, bonded to 2 C and Hf", "atoms_like_it_with_itself": 3, "bond_lengths_ang": {"C": [1.45, 1.45], "Hf": [2.04]}, "height_over_the_clean_face's_outermost_heavy_atom_ang": 1.9, "binding_energy_eV": {"r²SCAN": 402.23, "HSE06": 402.27, "PBEsol": 402.37}, "shifts": [{"from": "the substrate's own line", "eV": {"r²SCAN": 1.21, "HSE06": 1.2, "PBEsol": 1.2}, "initial-state_part_in_r²SCAN_eV": 0.98, "final-state_part_in_r²SCAN_eV": 0.23}, {"from": "free Hf(NMe2)4's N bonded to 2 C and Hf", "eV": {"r²SCAN": -0.73, "HSE06": -0.73, "PBEsol": -0.76}, "initial-state_part_in_r²SCAN_eV": 0.16, "final-state_part_in_r²SCAN_eV": -0.89}], "in_r²SCAN": {"bader_charge_without_and_with_the_hole_e": [-1.3, -1.2], "species'_gain_of_bader_electrons_with_the_hole": 0.11, "range_of_the_like_atoms'_initial-state_shifts_from_this_one_eV": [-0.08, 0.07], "correction_for_the_hole's_images_already_included_eV": 2.94}}, {"line": "Si 2p3/2", "atom": "Si6", "which_is": "surface Si bonded to 3 N, and to N of the species", "atoms_like_it_with_itself": 1, "bond_lengths_ang": {"N": [1.7, 1.73, 1.76], "species N": [1.83]}, "height_over_the_clean_face's_outermost_heavy_atom_ang": -1.3, "binding_energy_eV": {"r²SCAN": 106.04, "HSE06": 106.13, "PBEsol": 105.86}, "shifts": [{"from": "the substrate's own line", "eV": {"r²SCAN": 0.8, "HSE06": 0.86, "PBEsol": 0.75}, "initial-state_part_in_r²SCAN_eV": 0.74, "final-state_part_in_r²SCAN_eV": 0.06}], "in_r²SCAN": {"bader_charge_without_and_with_the_hole_e": [3.05, 2.95], "correction_for_the_hole's_images_already_included_eV": 2.61}}, {"line": "N 1s", "atom": "N7", "which_is": "surface N bonded to 2 H and Si, and to Hf of the species", "atoms_like_it_with_itself": 1, "bond_lengths_ang": {"H": [1.02, 1.05], "Si": [1.76], "species Hf": [2.33]}, "hydrogen_bonds": ["donated to N, 2.12 Å from the H", "donated to N, 1.76 Å from the H"], "height_over_the_clean_face's_outermost_heavy_atom_ang": -0.8, "binding_energy_eV": {"r²SCAN": 402.59, "HSE06": 402.68, "PBEsol": 402.56}, "shifts": [{"from": "the substrate's own line", "eV": {"r²SCAN": 1.57, "HSE06": 1.61, "PBEsol": 1.39}, "initial-state_part_in_r²SCAN_eV": 1.18, "final-state_part_in_r²SCAN_eV": 0.39}], "in_r²SCAN": {"bader_charge_without_and_with_the_hole_e": [-1.74, -1.5], "correction_for_the_hole's_images_already_included_eV": 2.66}}, {"line": "Si 2p3/2", "atom": "Si8", "which_is": "surface Si bonded to 4 N", "atoms_like_it_with_itself": 1, "bond_lengths_ang": {"N": [1.73, 1.73, 1.74, 1.77]}, "height_over_the_clean_face's_outermost_heavy_atom_ang": -3.6, "binding_energy_eV": {"r²SCAN": 105.34, "HSE06": 105.4, "PBEsol": 105.2}, "shifts": [{"from": "the substrate's own line", "eV": {"r²SCAN": 0.11, "HSE06": 0.13, "PBEsol": 0.09}, "initial-state_part_in_r²SCAN_eV": 0.17, "final-state_part_in_r²SCAN_eV": -0.06}], "in_r²SCAN": {"bader_charge_without_and_with_the_hole_e": [3.06, 2.98], "correction_for_the_hole's_images_already_included_eV": 2.44}}, {"line": "N 1s", "atom": "N9", "which_is": "surface N bonded to 3 Si", "atoms_like_it_with_itself": 1, "bond_lengths_ang": {"Si": [1.73, 1.77, 1.81]}, "height_over_the_clean_face's_outermost_heavy_atom_ang": -3.7, "binding_energy_eV": {"r²SCAN": 401.22, "HSE06": 401.28, "PBEsol": 401.33}, "shifts": [{"from": "the substrate's own line", "eV": {"r²SCAN": 0.2, "HSE06": 0.21, "PBEsol": 0.16}, "initial-state_part_in_r²SCAN_eV": 0.44, "final-state_part_in_r²SCAN_eV": -0.24}], "in_r²SCAN": {"bader_charge_without_and_with_the_hole_e": [-2.29, -1.72], "correction_for_the_hole's_images_already_included_eV": 2.44}}], "agreement_of_the_functionals": {"shifts_whose_sign_they_agree_on": 10, "shifts_whose_sign_they_disagree_on": 0, "other_shifts_within_0.1_eV_of_zero_in_one_or_more": 1, "their_mean_span": "0.09 eV, or 9% of the shifts' mean size"}, "clean_face's_top_atoms'_binding_energies_in_r²SCAN_eV": ["N bonded to 2 H and Si, 1.0 Å deep: 402.50", "Si bonded to 4 N, 2.6 Å deep: 105.38", "N bonded to H and 2 Si, 2.2 Å deep: 401.38", "N bonded to 3 Si, 3.2 Å deep: 400.43", "N bonded to 3 Si, 3.0 Å deep: 401.13"], "structure": {"about": "In Å, with z along the outward normal. The atoms with lines are numbered, and the rest of the species and the slab's nearest atoms follow.", "cell_ang": [[10.728, 0.0, 0.0], [0.593, 10.854, 0.0], [0.0, 0.0, 24.0]], "atoms": ["Hf1 0.00 0.00 0.00", "N2 -0.25 -2.05 -1.14", "C3 -1.46 2.60 -0.73", "C4 -1.59 -2.55 -0.76", "N5 1.85 0.80 0.35", "Si6 -0.01 -1.40 -2.83", "N7 0.25 0.25 -2.30", "Si8 1.80 -2.11 -5.09", "N9 2.15 -0.37 -5.17", "C 0.79 -3.01 -0.71", "H -2.36 -1.89 -1.14", "H -1.78 -3.54 -1.19", "H -1.68 -2.60 0.32", "H 0.71 -3.96 -1.24", "H 0.70 -3.19 0.36", "H 1.79 -2.61 -0.91", "C -2.71 1.27 0.83", "N -1.53 1.33 -0.01", "H -3.62 1.42 0.23", "H -2.78 0.30 1.33", "H -2.70 2.05 1.60", "H -0.57 2.67 -1.36", "H -1.43 3.45 -0.03", "H -2.34 2.72 -1.38", "C -0.47 -2.23 2.51", "N -0.29 -0.99 1.78", "C -0.23 0.10 2.75", "H -0.54 -3.09 1.86", "H -1.39 -2.20 3.12", "H 0.36 -2.40 3.21", "H -0.08 1.07 2.26", "H -1.15 0.18 3.34", "H 0.61 -0.03 3.45", "C 2.80 0.26 1.31", "C 2.22 2.14 -0.04", "H 2.49 -0.74 1.64", "H 3.80 0.18 0.86", "H 2.89 0.89 2.20", "H 1.62 2.48 -0.88", "H 2.11 2.86 0.79", "H 3.28 2.18 -0.36", "H -0.41 0.90 -2.72", "H 1.23 0.59 -2.51", "N 1.34 -2.26 -3.43", "Si 1.63 0.47 -6.59", "N 0.50 -2.70 -6.06", "N -1.39 -1.39 -3.87", "N 3.06 -2.92 -5.96", "Si 3.61 0.15 -4.22", "H 3.54 1.32 -2.23", "H 0.70 -6.39 -1.48", "H 1.69 -3.18 -3.07", "H -4.89 1.76 -1.67", "H -4.38 -0.53 -0.87", "N -3.71 -2.65 -2.99", "H -0.56 -5.73 -2.29", "N -4.54 2.38 -2.38", "N -1.33 -4.15 -3.63", "N 0.25 -6.33 -2.38", "H -0.36 -3.88 -3.61", "N 3.17 0.75 -7.36", "H -0.35 1.08 -4.79", "H -5.76 -1.38 -1.02", "Si 0.78 -2.06 -7.64", "H 2.97 -0.18 -2.00"]}, "run_times": ["the ground state of a slab in VASP, in PBEsol and then r²SCAN and then HSE06, with its answer to a field (142 atoms): 1,212 s on 16 vCPUs (AMD EPYC).", "a core hole of a slab in VASP, in PBEsol and then r²SCAN and then HSE06, 9 runs (142 atoms): 556 to 785 s each on 16 vCPUs (AMD EPYC, Intel Xeon)."]}